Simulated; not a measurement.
{"formula": "Hf3Co2Rh", "space_group": "P4/mmm", "property": "Bader charges", "method": {"name": "r²SCAN, with Bader's analysis of the density", "program": "our DFT code", "known_error": "In our tests on over 100 crystals, our DFT code's and VASP's mean charges of an element differed by 0.01 e in the median, and by about 0.3 e at most, in perchlorates, where our DFT code's match a calculation with all the electrons."}, "notes": ["Sites are numbered by element in the order of the structure's list, and are given only where an element's atoms differ by 0.05 e or more.", "A Bader charge is not an oxidation state: in a salt it's usually smaller, and in an alloy it also counts how the atoms share the space.", "Our own script averages the atoms' charges, and gives any maximum of the density on a bond between two like atoms of a non-metal or metalloid to those atoms.", "Electrons between the atoms, as in an electride, count as an atom's unless the density has a maximum there.", "The values leave out spin–orbit coupling.", "The remaining notes are on the crystal's structure and ground state.", "r²SCAN puts the magnetic metals Cr, Fe and Co too low in energy beside many of their compounds, so one that has been made can seem unstable, most of all where that element is among its competing phases.", "r²SCAN can give a metal moments that are too large, or that the real one lacks, and can choose the wrong order."], "values": {"mean_charges_e": {"Hf": 1.44, "Co": -1.33, "Rh": -1.66}, "charges_of_unlike_sites_e": {"Hf1": 1.37, "Hf2": 1.48}, "mean_basin_volumes_Å3": {"Hf": 13.9, "Co": 17.8, "Rh": 21.1}}, "structure": {"cell": {"a": 3.209, "c": 9.545}, "sites": [["Hf", "1a", 0, 0, 0], ["Hf", "2g", 0, 0, 0.3278], ["Co", "2h", 0.5, 0.5, 0.167], ["Rh", "1d", 0.5, 0.5, 0.5]], "relaxed_in": "r²SCAN", "starting_structure": "a calculated one from the Alexandria database"}, "ground_state": {"method": "r²SCAN", "program": "our DFT code", "energy_above_hull_meV_per_atom": 18, "magnetic_order": "ferromagnetic"}, "run_times": {"this_property": ["Our DFT code, r²SCAN single point with Bader charges (6 atoms, 1,024 k-points, spin-polarised): 83 s on 4 vCPUs (AMD EPYC)."]}}